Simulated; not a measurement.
{"formula": "Hf5TiC5", "space_group": "C2/m", "property": "electric field gradients and quadrupole couplings", "method": {"name": "r²SCAN", "program": "dft", "known_error": "In our tests on 74 crystals, 83 quadrupole couplings of various elements lay typically 10% from the measured ones, and within 25% four times in five, though small ones can be far off."}, "notes": ["The gradients are for atoms at rest. Vzz is the tensor's principal value of largest size. A coupling is the size of eQVzz/h, for the isotope's tabulated quadrupole moment Q (Stone, IAEA, INDC(NDS)-0833, 2021). A site's number counts its element's sites in the structure's order.", "Spin–orbit coupling is left out, which can move the gradients at and beside Hf. In our tests it moved some heavy elements' by next to nothing, and Bi's in Bi₂Se₃ by over half."], "values": {"sites": {"Hf1": {"Vzz_1e21_V_per_m2": 47.9, "asymmetry": 0.08, "isotope": "177Hf", "quadrupole_coupling_size_MHz": 3907, "highest_NQR_line_MHz": 837}, "Hf2": {"Vzz_1e21_V_per_m2": 17.5, "asymmetry": 0.06, "isotope": "177Hf", "quadrupole_coupling_size_MHz": 1427, "highest_NQR_line_MHz": 306}, "Hf3": {"Vzz_1e21_V_per_m2": 18.7, "asymmetry": 0.02, "isotope": "177Hf", "quadrupole_coupling_size_MHz": 1522, "highest_NQR_line_MHz": 326}, "Ti": {"Vzz_1e21_V_per_m2": 1.1, "asymmetry": 0.68, "Vzz_axis": "along b (towards a neighbouring C)", "isotope": "49Ti", "quadrupole_coupling_size_MHz": 6.58, "highest_NQR_line_MHz": 1.34}, "C1": {"Vzz_1e21_V_per_m2": 0.82, "asymmetry": 0.68}, "C2": {"Vzz_1e21_V_per_m2": 0.34, "asymmetry": 0.62}, "C3": {"Vzz_1e21_V_per_m2": 0.4, "asymmetry": 0.71}}}, "structure": {"cell": {"a": 10.235, "b": 4.585, "c": 6.514, "beta": 108.53}, "sites": [["Hf", "2a", 0, 0, 0], ["Hf", "4i", 0.3264, 0, 0.1735], ["Hf", "4i", 0.3308, 0, 0.6552], ["Ti", "2c", 0, 0, 0.5], ["C", "2d", 0, 0.5, 0.5], ["C", "4i", 0.1652, 0, 0.3343], ["C", "4i", 0.1645, 0, 0.8311]], "relaxed_in": "r²SCAN", "starting_structure": "a calculated one from the Alexandria database"}, "ground_state": {"method": "r²SCAN", "program": "dft", "energy_above_hull_meV_per_atom": 94, "magnetic_order": "none"}, "notes_on_the_results": {"notes": ["At Hf1, Hf2, Hf3, C1, C2 and C3, a coarser mesh of k-points may change the gradient by up to a quarter, or by 0.04 × 10²¹ V/m² where it is small."]}, "run_times": {"this_property": ["r²SCAN single point with electric field gradients, 2 runs (11 atoms): 16 s (648 k-points) and 35 s (1,470 k-points) on 16 vCPUs (AMD EPYC)."]}}